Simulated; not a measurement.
{"film": "amorphous Hf₂Si₂O₅N₂", "guest": "W", "charge": "0", "method": "Plane-wave PAW DFT in our DFT code, at Γ, in fixed periodic cells with one added atom of the guest. Many starts were proposed by a learned potential, and r²SCAN found every structure here, with a cutoff of 330 eV, coarse grids and a held total spin. Energies are single points at those structures, with a free spin and the program's search for lower electronic states, in r²SCAN, r²SCAN+rVV10 and PBEsol at 570 eV, and in HSE06 and DD-PBE0 at 510 eV. (The cutoffs are smooth, and the program's warnings quote their upper ends, 10% higher.) Another method may prefer another site, spin or path than r²SCAN's. DD-PBE0 is PBE0 with 1/ε∞ of exact exchange, here 0.27. A full shell with a wide gap was tested for a magnetic state only in r²SCAN. There is no spin–orbit coupling, and no thermal or zero-point term. A cell's highest filled and lowest empty Kohn–Sham levels are given where they lie at the guest, shifted for its images, which can put them outside the gap.", "cells": "The film is modelled by 6 periodic cells, with no surface, which were chosen from 12 for a low energy, a wide gap and few dangling bonds. First the learned potential PET-MAD-S 1.6 quenched them from the melt at a median rate of about 70 K/ps, with springs to keep hot anions from pairing. r²SCAN, in an earlier build of our DFT code, then aged each by keeping whichever of over 100 local disturbances lowered it, and r²SCAN+rVV10 relaxed it to zero stress. This record uses 2 of them.", "check_against_measurements": "This film and charge haven't been checked. In the method's main check, which it missed, singly charged ions' barriers in SiO₂ and As₂Se₃ were about a quarter too low. Six looser comparisons were from 56% too low to 31% too high, and four disputed or doubtful measurements were missed by factors of 2 to 9.", "known_errors": "Cells' barriers scatter by a median 21% of their mean. A missed chain leaves a barrier too high, and a missed site too low. Searched twice as hard from another seed, 11 barriers under 2.8 eV moved by a mean of 7% (37% at worst). Higher ones are usually too high: 11 moved by a mean of 12% (39% at worst), mostly downwards. The RPA, at r²SCAN's structures, differed from 113 full shells' barriers by a mean of 4%, and VASP's r²SCAN from 14 barriers by 1%. In cells four times as large, 9 barriers at charge +1 moved by a mean of 1.4%, and 3 other saddles weren't found again. Real films have rarer and deeper traps, and other defects, than a few small cells do.", "film_alone": {"atoms_in_a_cell": {"Hf": 20, "N": 20, "O": 50, "Si": 20}, "density_g_per_cm3": 6.31, "r²SCAN_permittivity_at_Γ_as_a_median_of_three_cells": {"static": 11.9, "optical": 3.76}, "gap_at_Γ_eV": {"r²SCAN": 3.48, "r²SCAN+rVV10": 3.44, "PBEsol": 3.03, "HSE06": 4.38, "DD-PBE0": 5.3}}, "definitions": "A cell's barrier is the highest top on the lowest chain of hops found that takes the guest from its lowest site to a site at least 10 Å away, and counts from the lowest site. The search, in r²SCAN, pulled the guest from the low sites in many directions, ran elastic bands between some of them, converged the saddles that mattered, and relaxed to both sides of each. The other methods were run only at the first site and r²SCAN's one or two highest tops, so they can miss their own highest. It's that atom's own barrier, with no field and no other defect. The charge is the whole cell's, and the barrier has no correction for its images. The film's strain energy is that of its atoms as they stand, with the guest taken away, over the untouched film. Its lasting change compares the last site with the first, each emptied and relaxed. Two of the film's atoms count as bonded up to 0.33 Å over their covalent radii's sum, unless both are Si, Ge, B or P and they share two or more N, O or C neighbours. A bond is listed as broken or made only if their distance also changes by over 0.5 Å, and a metal's contacts with metals, Si or Ge aren't listed.", "this_charge's_mean_energy_over_the_stablest_at_mid-gap_eV": {"r²SCAN": 0.72, "HSE06": 1.14}, "mean_barrier_eV": {"r²SCAN": 3.48, "r²SCAN+rVV10": 3.48, "PBEsol": 3.58, "HSE06": 3.62, "DD-PBE0": 3.64}, "methods_spread_percent_of_r²SCAN's": 5, "methods_agree_on_the_cells'_order": true, "rates": {"about": "log₁₀ of the rate a second of such a move, from each method's mean barrier, with an assumed prefactor of 10¹³ a second, no field, and the film and the charge unchanged. An error of 0.2 eV is 1.5 powers of ten at 400 °C.", "100 °C": {"r²SCAN": -34.0, "r²SCAN+rVV10": -34.0, "PBEsol": -35.4, "HSE06": -35.9, "DD-PBE0": -36.2, "r²SCAN's_slowest_and_fastest_cells": [-35.9, -32.2]}, "400 °C": {"r²SCAN": -13.1, "r²SCAN+rVV10": -13.1, "PBEsol": -13.8, "HSE06": -14.1, "DD-PBE0": -14.3, "r²SCAN's_slowest_and_fastest_cells": [-14.1, -12.1]}}, "by_cell": {"cell 1": {"search": "10 paths that a learned potential proposed, 707 pulls (103 of them drawing together atoms of the film that had lost a bond) and 25 bands met 286 sites and 65 converged saddles, in 26,932 force calls, of which the last 8,001 gained little or nothing.", "barrier_eV": {"r²SCAN": 3.35, "r²SCAN+rVV10": 3.38, "PBEsol": 3.41, "HSE06": 3.43, "DD-PBE0": 3.48}, "r²SCAN": {"lowest_site": {"film's_bonds_changed": {"broken": {"Hf–O": 7, "Si–N": 1, "Si–O": 2}, "made": {"Hf–O": 7, "Si–N": 1, "Si–O": 2}}, "neighbours_Å": "O 1.81, N 2.04, Si 2.29, O 2.39, N 2.49, Si 2.51", "guest's_Bader_charge_e": 0.95, "cell's_moment_μB": 0, "highest_filled_level": {"over_the_film's_valence_edge_eV": 1.82, "share_on_the_guest": 0.55}, "film's_strain_energy_eV": 8.65, "atoms_within_3.6_Å_of_the_guest_xyz": "O 0.55 1.69 0.32; N -1.55 -0.15 -1.31; Si -0.28 -0.17 2.27; O 0.86 -2.08 -0.80; N -1.63 -1.49 1.14; Si 2.15 -1.25 0.37; Si -0.89 0.15 -2.80; N 0.74 -0.39 -2.87; Hf 2.37 1.54 1.38; Hf -3.05 -1.14 -0.38; N 0.90 0.96 3.05; Si 0.86 -2.05 -2.47; O -1.79 0.32 2.86; O 0.49 -1.43 3.11; O 2.92 -0.56 2.01"}, "highest_top": {"distance_from_the_lowest_site_Å": 10.4, "film's_bonds_changed_since_then": {"broken": {"Hf–O": 11, "Si–N": 1, "Si–O": 2}, "made": {"Hf–N": 3, "Hf–O": 7, "Si–N": 1, "Si–O": 2}}, "neighbours_Å": "O 1.98, O 1.98, O 2.07, N 2.86", "guest's_Bader_charge_e": 0.77, "cell's_moment_μB": 0.0, "guest's_Hirshfeld_moment_μB": 0.01, "highest_filled_level": {"over_the_film's_valence_edge_eV": 1.85, "share_on_the_guest": 0.5}, "lowest_empty_level": {"over_the_film's_valence_edge_eV": 2.9, "share_on_the_guest": 0.52}, "film's_strain_energy_eV": 3.65, "atoms_within_3.6_Å_of_the_guest_xyz": "O -1.44 0.49 -1.26; O 1.29 0.94 1.16; O -0.27 -1.80 -0.99; Hf 2.49 0.87 -0.43; Hf -2.24 1.63 0.33; Hf 0.05 0.99 2.65; N 2.32 -1.08 -1.26; O 0.36 -0.96 2.82; Si 1.24 -2.32 -1.63; O -0.98 2.98 -0.21; O -2.66 -1.73 0.12; Hf -0.97 -0.24 -3.05; Si -1.81 -2.48 -1.05; N 1.60 2.65 -1.17; Si 0.56 3.52 -0.20"}, "hops": [{"top_eV": 2.74, "neighbours_at_the_top_Å": "N 2.07, O 2.09, Si 2.23, N 2.43", "next_site_eV": 0.94, "neighbours_there_Å": "O 2.00, N 2.06, O 2.06, Si 2.19, N 2.49", "guest_moves_Å": 0.9, "film's_largest_move_Å": 3.6, "lesser_sites_passed": 2}, {"top_eV": 3.04, "neighbours_at_the_top_Å": "N 1.99, O 2.07, Si 2.18, N 2.29, N 2.33", "next_site_eV": 0.98, "neighbours_there_Å": "N 1.96, N 2.02, O 2.04, Si 2.27, N 2.76", "guest_moves_Å": 1.4, "film's_largest_move_Å": 1.2}, {"top_eV": 2.26, "neighbours_at_the_top_Å": "N 1.94, N 2.03, O 2.08, O 2.22, Si 2.40", "next_site_eV": 0.24, "neighbours_there_Å": "O 2.00, N 2.04, N 2.11, Si 2.27, O 2.31, O 2.65, Hf 3.11", "guest_moves_Å": 2.0, "film's_largest_move_Å": 2.1, "lesser_sites_passed": 8}, {"top_eV": 2.67, "neighbours_at_the_top_Å": "O 2.07, N 2.22, N 2.35, O 2.38, N 2.39, Si 2.50, Hf 2.73, O 2.73, Hf 2.79", "next_site_eV": 0.93, "neighbours_there_Å": "O 2.06, O 2.16, N 2.29, O 2.32, N 2.41, Hf 2.54", "guest_moves_Å": 5.4, "film's_largest_move_Å": 1.9, "lesser_sites_passed": 8}, {"top_eV": 3.23, "neighbours_at_the_top_Å": "O 2.09, N 2.16, O 2.25, O 2.34, O 2.53, Hf 2.62, Hf 2.68, N 2.88", "next_site_eV": 2.06, "neighbours_there_Å": "O 2.00, O 2.01, O 2.06, N 2.21, O 2.58", "guest_moves_Å": 2.8, "film's_largest_move_Å": 2.0, "lesser_sites_passed": 4}, {"top_eV": 3.35, "neighbours_at_the_top_Å": "O 1.98, O 1.98, O 2.07, N 2.86", "next_site_eV": 2.96, "neighbours_there_Å": "O 1.93, O 2.03, O 2.24, O 2.25", "guest_moves_Å": 1.6, "film's_largest_move_Å": 0.9, "lesser_sites_passed": 1}], "film's_bonds_changed_at_the_end": {"broken": {"Hf–O": 12, "Si–N": 1, "Si–O": 2}, "made": {"Hf–N": 4, "Hf–O": 8, "Si–N": 1, "Si–O": 2}}, "lasting_change_in_the_film_eV": -0.74}}, "cell 2": {"search": "7 paths that a learned potential proposed, 463 pulls and 27 bands met 258 sites and 58 converged saddles, in 23,198 force calls, of which the last 4,138 gained little or nothing.", "barrier_eV": {"r²SCAN": 3.62, "r²SCAN+rVV10": 3.58, "PBEsol": 3.75, "HSE06": 3.82, "DD-PBE0": 3.8}, "r²SCAN": {"lowest_site": {"film's_bonds_changed": {"broken": {"Hf–N": 2, "Hf–O": 4}, "made": {"Hf–O": 3}}, "neighbours_Å": "N 1.98, O 2.08, N 2.18, O 2.20, O 2.37", "guest's_Bader_charge_e": 0.97, "cell's_moment_μB": 0, "highest_filled_level": {"over_the_film's_valence_edge_eV": 1.91, "share_on_the_guest": 0.36}, "film's_strain_energy_eV": 3.92, "atoms_within_3.6_Å_of_the_guest_xyz": "N 1.58 -0.35 -1.15; O -1.37 -0.57 -1.46; N 0.59 2.06 0.38; O -1.78 -0.12 1.29; O -0.39 -2.26 0.57; Hf -1.86 1.89 0.85; Hf 2.03 1.60 -1.19; Hf -0.28 -0.58 2.86; Hf -1.19 1.27 -2.42; Si 0.87 2.14 2.08; Hf -1.46 -2.57 -1.21; N -0.68 1.87 2.74; O 0.63 2.53 -2.28; O 0.39 -2.94 -1.90"}, "highest_top": {"distance_from_the_lowest_site_Å": 7.5, "film's_bonds_changed_since_then": {"broken": {"Hf–O": 3, "Hf–N": 1}, "made": {"Hf–N": 2, "Hf–O": 4}}, "neighbours_Å": "O 2.16, O 2.18, O 2.18, N 2.21, Hf 2.59, Hf 2.71, O 2.85", "guest's_Bader_charge_e": 0.87, "cell's_moment_μB": 0.0, "guest's_Hirshfeld_moment_μB": 0.15, "highest_filled_level": {"over_the_film's_valence_edge_eV": 2.65, "share_on_the_guest": 0.51}, "film's_strain_energy_eV": 2.16, "atoms_within_3.6_Å_of_the_guest_xyz": "O 0.90 1.86 -0.63; O 1.92 -0.38 -0.97; O 0.24 -0.88 1.98; N -1.69 -1.23 -0.70; Hf 1.41 -2.08 0.66; Hf -1.74 -1.40 1.53; O -1.01 1.91 1.85; Si 2.27 1.23 -1.27; O -3.08 0.36 0.53; Hf -0.63 3.10 0.26; Hf -0.77 -2.93 -1.25; Si -3.20 -0.51 -0.89; O -1.53 2.62 -1.50; O 1.28 -2.79 -1.45; O -0.05 -3.45 0.68"}, "hops": [{"top_eV": 2.25, "neighbours_at_the_top_Å": "N 1.89, O 2.12, O 2.28, O 2.33, N 2.81", "next_site_eV": 1.45, "neighbours_there_Å": "N 1.91, N 2.03, O 2.25, O 2.44, Hf 2.58, O 2.65, Hf 2.72", "guest_moves_Å": 2.2, "film's_largest_move_Å": 1.3, "lesser_sites_passed": 3}, {"top_eV": 3.07, "top_is": "the highest point of a pull or a band, as no saddle converged", "neighbours_at_the_top_Å": "O 2.27, O 2.32, N 2.41, N 2.52, O 2.56, Hf 2.75, Hf 2.75", "next_site_eV": 1.98, "neighbours_there_Å": "O 2.11, N 2.12, N 2.13, O 2.22", "guest_moves_Å": 3.1, "film's_largest_move_Å": 1.6, "lesser_sites_passed": 1}, {"top_eV": 2.91, "top_is": "the highest point of a pull or a band, as no saddle converged", "neighbours_at_the_top_Å": "O 2.11, O 2.12, O 2.18, N 2.19", "next_site_eV": 2.34, "neighbours_there_Å": "N 2.08, O 2.12, O 2.14, O 2.15, Hf 2.60", "guest_moves_Å": 1.1, "film's_largest_move_Å": 0.9}, {"top_eV": 3.23, "neighbours_at_the_top_Å": "N 2.08, O 2.17, O 2.34, Hf 2.63, O 2.64, O 2.74", "next_site_eV": 2.02, "neighbours_there_Å": "N 1.87, O 2.17, O 2.17, Hf 2.78", "guest_moves_Å": 2.4, "film's_largest_move_Å": 1.0, "lesser_sites_passed": 2}, {"top_eV": 3.62, "neighbours_at_the_top_Å": "O 2.16, O 2.18, O 2.18, N 2.21, Hf 2.59, Hf 2.71, O 2.85", "next_site_eV": 2.87, "neighbours_there_Å": "O 2.08, O 2.08, O 2.21, O 2.41, Hf 2.64, O 2.73", "guest_moves_Å": 1.9, "film's_largest_move_Å": 0.7}, {"top_eV": 3.32, "neighbours_at_the_top_Å": "O 2.14, O 2.16, O 2.29, O 2.30, O 2.31, N 2.41, Hf 2.87", "next_site_eV": 1.44, "neighbours_there_Å": "O 2.12, O 2.13, O 2.14, N 2.19, O 2.31, O 2.52, Hf 2.53, Hf 2.70", "guest_moves_Å": 1.6, "film's_largest_move_Å": 1.3, "lesser_sites_passed": 2}], "film's_bonds_changed_at_the_end": {"broken": {"Hf–N": 2, "Hf–O": 4}, "made": {"Hf–O": 5, "Hf–N": 1}}, "lasting_change_in_the_film_eV": -0.62}}}, "run_times": ["further relaxations at one charge, in r²SCAN at the searches' cutoff, in our DFT code, 2 runs (111 atoms): 138 to 156 s each on one H100.", "a stretch of the search for hops, in r²SCAN at the searches' cutoff, in our DFT code, 6 runs (111 atoms): 554 to 2,913 s each on one H100.", "searches for saddles and their ends with a learned potential, and not DFT, 4 runs (111 atoms): 402 to 757 s each on one shared H100.", "saddles from proposed paths, in r²SCAN at the searches' cutoff, in our DFT code, 2 runs (111 atoms): 351 to 390 s each on one H100.", "bands that could complete a lower chain, in r²SCAN at the searches' cutoff, in our DFT code, 3 runs (111 atoms): 64 to 115 s each on one H100.", "single points in r²SCAN, with the search for lower states, in our DFT code, 8 runs (110 to 111 atoms): 106 to 3,174 s each on 8 vCPUs (AMD EPYC 9755).", "single points in r²SCAN, then r²SCAN+rVV10, then PBEsol, with the search for lower states, in our DFT code, 5 runs (111 atoms): 478 to 1,748 s each on 8 vCPUs (AMD EPYC 9755).", "single points in HSE06, then DD-PBE0, with the search for lower states, in our DFT code, 5 runs (111 atoms): 44 to 113 s each on one H100.", "relaxations of the film with the guest taken out, in r²SCAN at the searches' cutoff, in our DFT code, 2 runs (110 atoms): 367 to 460 s each on 4 vCPUs (AMD EPYC 9755)."]}